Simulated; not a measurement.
{"formula": "CdZn(SCN)4", "space_group": "I-4", "property": "relaxed structure and formation energy", "method": {"name": "r²SCAN", "program": "dft", "known_error": "On compounds other than oxides and halides in our tests, it missed measured formation enthalpies by 0.06 eV per atom and volumes by 1.6% on average. Its competing phases and elements may have used any of our builds. Put on one zero, their energies agreed within 0.13 meV per atom in nine of ten, but about one magnetic run in fifty ended in another state."}, "notes": ["The hull is built from a list of measured and predicted phases of these elements, in the same method. Most of those were relaxed by a learned potential and then loosely by DFT, which in a few left the potential's cell as it was.", "Our list of phases has no other structure of this formula, so none was compared.", "The gap in r²SCAN is typically 20 to 30% too narrow, by our tests."], "values": {"formation_energy_eV_per_atom": 0.011, "energy_above_hull_meV_per_atom": 271, "cohesive_energy_eV_per_atom": 4.56, "band_gap_eV": 3.93, "gap_is_direct": false, "least_direct_gap_eV": 4.04, "density_g_per_cm3": 2.42, "volume_Å3_per_atom": 20.07, "magnetic_order": "none", "dimensions_of_bonding": 3, "is_polar": false, "nearest_neighbours_Å": {"C–N": 1.16, "C–S": 1.64, "Zn–N": 1.95, "Cd–S": 2.58}, "neighbours": {"Cd": "4 S at 2.58 Å [CdS₄ tetrahedron, angles 106 to 116°]", "Zn": "4 N at 1.95 Å [ZnN₄ tetrahedron]", "C": "1 N at 1.16 Å and 1 S at 1.64 Å (N–C–S 178°)", "N": "1 C at 1.16 Å and 1 Zn at 1.95 Å (C–N–Zn 176°)", "S": "1 C at 1.64 Å and 1 Cd at 2.58 Å (C–S–Cd 97°)"}, "lowest_mixture_of_other_formulas": [{"formula": "N2", "space_group": "Pa-3", "share_of_atoms": 0.286, "formation_energy_eV_per_atom": -0.016, "structure_is_from": "the Materials Project"}, {"formula": "C", "share_of_atoms": 0.286}, {"formula": "CdS", "space_group": "P6_3mc", "share_of_atoms": 0.143, "formation_energy_eV_per_atom": -0.81, "structure_is_from": "the Materials Project"}, {"formula": "ZnS", "space_group": "F-43m", "share_of_atoms": 0.143, "formation_energy_eV_per_atom": -0.982, "structure_is_from": "the Materials Project"}, {"formula": "S", "share_of_atoms": 0.143}], "energy_above_that_mixture_meV_per_atom": 271}, "structure": {"cell": {"a": 11.116, "c": 4.548}, "sites": [["Cd", "2a", 0, 0, 0], ["Zn", "2c", 0, 0.5, 0.25], ["C", "8g", 0.0734, 0.2753, 0.8849], ["N", "8g", 0.0441, 0.3611, 0.0131], ["S", "8g", 0.1179, 0.1571, 0.6993]], "relaxed_in": "r²SCAN", "before_relaxation": {"source": "a measured one from the Crystallography Open Database", "space_group": "I-4", "cell": {"a": 11.135, "c": 4.376}, "sites": [["Cd", "2a", 0, 0, 0], ["Zn", "2c", 0, 0.5, 0.25], ["C", "8g", 0.0783, 0.2734, 0.8823], ["N", "8g", 0.048, 0.3596, 0.0064], ["S", "8g", 0.1245, 0.1528, 0.6971]]}}, "measured": ["Measured at an unlisted temperature: a = 11.135 Å and c = 4.376 Å (Tian et al., Acta Crystallographica C, 1999; COD 2008877). The relaxed volume is 3.6% larger. In the measured cell, the relaxed fractional coordinates put every atom within 0.09 Å of its measured place."], "notes_on_the_results": {"notes": ["DFT reaches this structure both by itself and after a learned potential has taken the relaxation's first steps. No distortion of lower symmetry was looked for, except any that an order of spins or orbitals brings, so the crystal may be unstable against one.", "The formation energy is relative to hcp Cd, hcp Zn, graphite, N₂ molecules and orthorhombic S₈.", "No moments survive from a start with parallel spins.", "The band gap is indirect, from the zone-boundary point k = (0.5, 0, 0.5) to Γ. The least direct gap lies at Γ. Here k is in the reciprocal axes of the conventional cell."]}, "run_times": {"relaxation_and_ground_state": ["The learned potential PET-MAD, first guess at the structure, which DFT may not use (14 atoms): 13 s on 4 vCPUs (AMD EPYC).", "r²SCAN single point, 3 runs (14 atoms): from 15 s (45 k-points, spin-polarised) to 18 s (160 k-points) on 4 vCPUs (AMD EPYC), summing to 48 s.", "r²SCAN relaxation, 2 runs (14 atoms): 18 s (24 k-points, 7 steps) and 23 s (45 k-points, 9 steps) on 4 vCPUs (AMD EPYC).", "r²SCAN single point with band energies, 2 runs (14 atoms, 45 k-points): 13 s (bands at 28 k-points) and 18 s (bands at 48 k-points) on 4 vCPUs (AMD EPYC).", "Together these used 8.9 vCPU-minutes."]}}